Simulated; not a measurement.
{"formula": "Cs3Pu3SnS8", "space_group": "R-3m", "property": "magnetic ground state among collinear orders", "method": {"name": "r²SCAN+rVV10", "program": "dft", "known_error": "On compounds of Ce, Yb and the actinides in our tests, it told rightly whether a magnet has a net moment or is an antiferromagnet in 29 of 41, and gave moments to 30 of 43 that have no magnetic order."}, "notes": ["The moments are spins alone, and a site's is that within a sphere whose radius is about 0.4 of its atom's shortest bond.", "A label such as S1 counts that element's sites, in the structure's order.", "The values with spin–orbit coupling rest on a further run, with no atom moved and the spins started along c. All the others leave it out. A small change in an actinide's spin doesn't show that the coupling matters little.", "The polarisation is averaged over about 0.1 eV.", "A partly filled 5f shell has several states in r²SCAN, and a calculation can end in one that is up to 0.1 eV per atom above the lowest, with another gap and another ranking of the magnetic orders.", "The moments on plutonium are the spins alone, without the orbital moment, which opposes the spin and is usually as large or larger. The real moments on plutonium, and their order, may be quite different, or they may vanish. With five 5f electrons plutonium's real moment is about 1 μB at most, and with six it is zero, so a larger spin here doesn't mean a larger real moment.", "r²SCAN+rVV10 can give a metal moments that are too large, or that the real one lacks, and can choose the wrong order."], "caution": "Some of these results are doubtful; see the notes after them.", "values": {"magnetic_order": "ferromagnetic", "kind_of_order_is_decided_in_this_method": false, "net_moment_μB_per_formula_unit": 14.56, "magnetisation_T": 0.36, "site_moments_μB": {"Pu": 4.63, "Sn": 0.03, "S1": -0.08, "S2": -0.05}, "spin_polarisation_at_fermi_level_percent": 84, "with_spin_orbit": {"sizes_of_spin_moments_μB": {"Pu": 4.42}, "net_spin_moment_μB_per_formula_unit": 13.99}, "without_it_on_the_same_k_points": {"sizes_of_spin_moments_μB": {"Pu": 4.61}, "net_spin_moment_μB_per_formula_unit": 14.44}, "list_of_orders": [{"order": "spins opposed in none of the Pu–Pu pairs at 4.07 Å and all at 8.45 Å", "energy_meV_per_magnetic_atom": -0.2}, {"order": "parallel spins", "energy_meV_per_magnetic_atom": 0}, {"order": "spins opposed in 1/3 of the Pu–Pu pairs at 4.07 Å and 2/3 at 8.45 Å", "energy_meV_per_magnetic_atom": 13.8}, {"order": "spins opposed in 1/3 of the Pu–Pu pairs at 4.07 Å and 5/6 at 8.45 Å", "energy_meV_per_magnetic_atom": 13.9}]}, "structure": {"cell": {"a": 8.135, "c": 24.352}, "sites": [["Cs", "9d", 0.5, 0, 0.5], ["Pu", "9e", 0.5, 0, 0], ["Sn", "3a", 0, 0, 0], ["S", "6c", 0, 0, 0.2721], ["S", "18h", 0.1739, 0.8261, 0.6083]], "relaxed_in": "r²SCAN+rVV10", "starting_structure": "a calculated one from the Alexandria database"}, "ground_state": {"method": "r²SCAN+rVV10", "program": "dft", "energy_above_hull_meV_per_atom": 46}, "notes_on_the_results": {"notes": ["By their coarse meshes of k-points, the list's energies can be several meV off.", "The magnetic order is undecided, since the lowest states are too close to rank with confidence. One of them has opposed spins and no net moment, and the values are for another.", "This is the lowest state found from six collinear starts. The list's distances and energies, per Pu, are from rougher runs with fewer k-points, on the structure relaxed from parallel spins. With the full k-points, and relaxed only where that promised a gain, the best other state lies 0.1 meV per Pu higher. The list leaves out further states, from +35 up.", "The majority spin has a gap of 0.09 eV, with the Fermi level within 0.05 eV of its upper edge. r²SCAN puts the filled 5f levels of plutonium too high and the empty ones too low, which can close a gap, and then makes its magnetic order and spin polarisation unreliable."]}}